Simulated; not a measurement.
{"formula": "K8HI4Br3", "space_group": "R-3m", "property": "relaxed structure and formation energy", "method": {"name": "r²SCAN+rVV10", "program": "dft"}, "notes": ["A learned potential took the relaxation's first steps, and DFT finished it. No distortion of lower symmetry was looked for, except any that an order of spins or orbitals brings, so the crystal may be unstable against one.", "The values with spin–orbit coupling rest on a further run, with no atom moved. All the others leave it out.", "The hull is built from a list of measured and predicted phases of these elements, in the same method. Most of those were relaxed by a learned potential and then loosely by DFT, which in a few left the potential's cell as it was.", "A label such as K1 counts that element's sites, in the structure's order.", "The formation energy is relative to bcc K, H₂ molecules, solid I₂ and solid Br₂.", "Our list of phases has no other structure of this formula, so none was compared.", "The gap in r²SCAN+rVV10 is typically 20 to 30% too narrow, by our tests."], "caution": "Some of these results are doubtful; see the notes after them.", "structure": {"cell": {"a": 9.472, "c": 23.308}, "sites": [["K", "6c", 0, 0, 0.2563], ["K", "18h", 0.1612, 0.8388, 0.0747], ["H", "3a", 0, 0, 0], ["I", "3b", 0, 0, 0.5], ["I", "9d", 0.5, 0, 0.5], ["Br", "9e", 0.5, 0, 0]], "relaxed_in": "r²SCAN+rVV10", "before_relaxation": {"source": "a calculated one from the Alexandria database", "space_group": "R-3m", "cell": {"a": 9.665, "c": 23.837}, "sites": [["K", "6c", 0, 0, 0.2559], ["K", "18h", 0.1614, 0.8386, 0.0753], ["H", "3a", 0, 0, 0], ["I", "3b", 0, 0, 0.5], ["I", "9d", 0.5, 0, 0.5], ["Br", "9e", 0.5, 0, 0]]}}, "values": {"formation_energy_eV_per_atom": -1.601, "energy_above_hull_meV_per_atom": 26, "cohesive_energy_eV_per_atom": 2.85, "band_gap_eV": 3.97, "density_g_per_cm3": 2.92, "volume_Å3_per_atom": 37.73, "magnetic_order": "none", "formation_energy_with_spin_orbit_eV_per_atom": -1.593, "band_gap_with_spin_orbit_eV": 3.95, "dimensions_of_bonding": 3, "is_polar": false, "nearest_neighbours_Å": {"K–H": 3.17, "K–Br": 3.27, "K–I": 3.44}, "neighbours": {"K1": "3 Br at 3.27 Å and 3 I at 3.44 Å [KBr₃I₃ octahedron]", "K2": "1 H at 3.17 Å, 2 Br at 3.28 Å and 3 I (2 at 3.44 and 1 at 3.55 Å) [KHBr₂I₃ octahedron, uneven bonds, angles 85 to 95°]", "H": "6 K at 3.17 Å", "I1": "6 K at 3.55 Å", "I2": "6 K at 3.44 Å", "Br": "6 K (2 at 3.27 and 4 at 3.28 Å)"}, "lowest_mixture_of_other_formulas": [{"formula": "KI", "space_group": "Fm-3m", "share_of_atoms": 0.5, "formation_energy_eV_per_atom": -1.693, "structure_is_from": "the Materials Project"}, {"formula": "KBr", "space_group": "Fm-3m", "share_of_atoms": 0.375, "formation_energy_eV_per_atom": -1.979, "structure_is_from": "the Materials Project"}, {"formula": "KH", "space_group": "Fm-3m", "share_of_atoms": 0.125, "formation_energy_eV_per_atom": -0.309, "structure_is_from": "the Materials Project"}], "energy_above_that_mixture_meV_per_atom": 26}, "notes_on_the_results": {"notes": ["No moments survive from a start with parallel spins.", "Whether the band gap is direct is left open, since the calculated cell is nearly 4 copies of a smaller one, whose bands it folds together."], "on_the_method": {"known_error": "On compounds with a large volume per atom in our tests, it missed measured formation enthalpies by 0.06 eV per atom and volumes by 1.7% on average. Its competing phases and elements may have used any of our builds. Put on one zero, their energies agreed within 0.13 meV per atom in nine of ten, but about one magnetic run in fifty ended in another state."}}, "run_times": {"relaxation_and_ground_state": ["The learned potential PET-MAD, first guess at the structure, which DFT may not use (16 atoms): 16 s on 4 vCPUs (AMD EPYC).", "r²SCAN+rVV10 single point, 2 runs (16 atoms, 16 k-points): 11 s and 23 s (spin-polarised) on 4 vCPUs (Intel Xeon).", "r²SCAN+rVV10 relaxation, 2 runs (16 atoms): 9 s (16 k-points, 5 steps) and 10 s (4×4×4 k-mesh, 2 steps) on 16 vCPUs (Intel Xeon).", "r²SCAN+rVV10 single point with band energies, 2 runs (16 atoms, 16 k-points): 10 s (bands at 17 k-points) and 18 s (bands at 26 k-points) on 16 vCPUs (Intel Xeon).", "r²SCAN+rVV10+SOC single point with band energies (16 atoms, 16 k-points, bands at 8 k-points): 21 s on 16 vCPUs (Intel Xeon).", "Together these used 21 vCPU-minutes."]}}